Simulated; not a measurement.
{"formula": "K2NpSnCl8", "space_group": "P2/m", "property": "Bader charges", "method": {"name": "r²SCAN+U (U = 1 eV on Np), with Bader's analysis of the density", "program": "our DFT code", "known_error": "In our tests on over 100 crystals, our DFT code's and VASP's mean charges of an element differed by 0.01 e in the median, and by about 0.3 e at most, in perchlorates, where our DFT code's match a calculation with all the electrons."}, "notes": ["Sites are numbered by element in the order of the structure's list, and are given only where an element's atoms differ by 0.05 e or more.", "A Bader charge is not an oxidation state: in a salt it's usually smaller, and in an alloy it also counts how the atoms share the space.", "Our own script averages the atoms' charges, and gives any maximum of the density on a bond between two like atoms of a non-metal or metalloid to those atoms.", "The values leave out spin–orbit coupling.", "The remaining notes are on the crystal's structure and ground state.", "The ground state's moments on neptunium are the spins alone, without the orbital moments that spin–orbit coupling brings. The real moments on neptunium, and their order, may be quite different, or they may vanish.", "r²SCAN+U can choose the wrong magnetic order, or give one to a crystal that really has none."], "caution": "The crystal's structure or ground state is in some doubt; see the notes after the results.", "structure": {"cell": {"a": 6.614, "b": 8.742, "c": 7.006, "beta": 92.16}, "sites": [["K", "2i", 0, 0.2537, 0], ["Np", "1g", 0.5, 0, 0.5], ["Sn", "1h", 0.5, 0.5, 0.5], ["Cl", "2m", 0.2772, 0, 0.1862], ["Cl", "2n", 0.2572, 0.5, 0.1839], ["Cl", "4o", 0.2797, 0.2242, 0.6346]], "relaxed_in": "r²SCAN+U (U = 1 eV on Np)", "starting_structure": "a calculated one from the Alexandria database"}, "values": {"mean_charges_e": {"K": 0.87, "Np": 2.37, "Sn": 1.39, "Cl": -0.69}, "charges_of_unlike_sites_e": {"Cl1": -0.67, "Cl2": -0.76, "Cl3": -0.66}, "mean_basin_volumes_Å3": {"K": 21.9, "Np": 18.6, "Sn": 24.0, "Cl": 37.0}}, "ground_state": {"method": "r²SCAN+U", "program": "our DFT code", "energy_above_hull_meV_per_atom": 105, "magnetic_order": "ferromagnetic", "kind_of_order_is_decided_in_this_method": false}, "notes_on_the_results": {"notes": ["The basins leave out 6% of the cell, where the density is under 0.001 electrons per bohr³.", "The remaining notes are on the crystal's structure and ground state.", "The magnetic order is undecided, since the lowest states are too close to rank with confidence."]}, "run_times": {"this_property": ["Our DFT code, r²SCAN+U single point with Bader charges (12 atoms, 96 k-points, spin-polarised): 50 s on 16 vCPUs (Intel Xeon)."]}}